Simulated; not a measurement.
{"material": "amorphous Hf₅₈Al₄₂ oxynitride with 7% N", "family": "amorphous high-κ oxides", "design": {"base": "Al", "second": "Hf", "second_percent": 58, "third": null, "third_percent": 0, "fourth": null, "fourth_percent": 0, "nitrogen": 7}, "nominal_atomic_percent": {"Al": 15.39, "Hf": 21.25, "N": 4.44, "O": 58.93}, "method": "One cell of this glass, which learned potentials quenched from the melt and DFT then relaxed. One cell's values scatter about the glass's. Springs kept the hot anions from pairing. So fast a quench leaves more disorder than a real glass has, and the composition may really crystallise or unmix. VASP then calculated the cells in r²SCAN+rVV10 at one k-point, without spin. A cell counts as relaxed if no force is over 0.15 eV/Å. A learned potential proposes how the ions follow a strain or a field, and directions in which it slides are pinned. That can leave one cell's modulus a fifth too high. The moduli are Voigt's averages, an upper bound. Neighbours are counted within 1.32 times the cation's usual distance to its three nearest anions, and their means are over the cations. The mean bond length averages each kind of bond's median. The formation energy is from the elements' crystals and molecules, whose runs had their own cutoff and k-meshes, with no correction. The electrons' responses are plain r²SCAN's. The spectrum is of independent electrons on a finer mesh, with the empty bands raised by HSE06's shift. Tauc's line is fitted where α is 30,000 to 200,000 per cm, and no gap is given where it ends well below the cells' lowest transitions. The index is at 633 nm, from ε∞ in a finite field, with that spectrum's dispersion.", "check_against_measurements": {"summary": "Against measurements on dense films and bulk glasses of oxides and oxynitrides, this method's mean error, and its root-mean-square error in a change, were: density 1% low and 5% (45 cases); Young's modulus 18% low and 21% (29 cases); index 1% high and 3% (34 cases); dielectric constant κ 3% low and 37% (76 cases); Tauc gap 13% low and 23% (31 cases, and 1 with no value). Over amorphous materials of all sorts, they were 1% high and 2% for 50 bond lengths, and 1% high and 13% for 53 coordination numbers. No formation energy or thermal conductivity was compared.", "properties": {"density": {"bar": "met", "least_change_taken_as_resolved": "12%"}, "Young's modulus": {"bar": "missed, with an error in a change of 21% (23% among films), against a bar of 11% and 64% for predicting no change", "least_change_taken_as_resolved": "26%"}, "refractive index": {"bar": "missed, with an error in a change of 4.1% among films, against a bar of 3.5% and 19% for predicting no change", "least_change_taken_as_resolved": "7%"}, "dielectric constant κ": {"bar": "missed, with an error in a change of 37% (45% among films), against a bar of 15% and 90% for predicting no change", "least_change_taken_as_resolved": "57%"}, "Tauc gap": {"bar": "missed, with an error in a change of 23%, against a bar of 9% and 39% for predicting no change", "least_change_taken_as_resolved": "26%"}, "mean bond length": {"bar": "missed, with an error in a change of 2.7% among films, against a bar of 2% and 22% for predicting no change", "least_change_taken_as_resolved": "4%"}, "mean coordination number": {"bar": "missed, with an error in a change of 13% (15% among films), against a bar of 10% and 69% for predicting no change", "least_change_taken_as_resolved": "17%"}}}, "atoms_in_the_cell": {"Al": 16, "Hf": 21, "N": 4, "O": 60}, "density_g_per_cm3": 7.644, "youngs_modulus_gpa": 182.761, "mean_coordination": 5.676, "mean_bond_length_angstrom": 2.015, "formation_energy_ev_per_atom": -3.395, "bulk_modulus_gpa": 156.771, "shear_modulus_gpa": 69.986, "failures": [], "structure_from_the_learned_potential": {"cubic_cell_side_angstrom": 10.438, "positions_angstrom": {"Al": [[9.048, 8.592, 1.96], [9.914, 6.487, 10.378], [9.654, 7.863, 4.972], [4.747, 4.966, 6.531], [6.458, 1.533, 5.275], [4.583, 6.164, 4.235], [8.651, 8.993, 7.787], [5.163, 3.606, 8.708], [6.804, 0.629, 2.532], [10.306, 6.472, 7.467], [8.267, 2.809, 2.921], [1.029, 5.831, 4.587], [2.666, 5.797, 8.892], [9.658, 0.525, 0.848], [1.013, 9.558, 3.302], [6.742, 3.85, 0.59]], "Hf": [[9.871, 3.469, 10.114], [4.426, 3.349, 3.287], [7.337, 5.726, 8.442], [6.643, 8.677, 4.962], [7.843, 1.738, 8.105], [4.254, 0.551, 7.592], [1.8, 3.541, 7.224], [4.306, 9.148, 2.349], [7.918, 6.083, 3.04], [6.526, 9.202, 10.188], [1.871, 6.178, 1.724], [0.573, 0.892, 8.47], [4.888, 7.989, 7.829], [2.697, 1.098, 5.038], [4.106, 1.549, 0.573], [2.508, 8.112, 5.083], [9.678, 0.895, 5.218], [4.852, 6.146, 0.976], [1.122, 2.825, 2.825], [9.047, 4.149, 5.654], [2.185, 8.994, 10.102]], "N": [[3.961, 5.384, 2.631], [6.491, 7.499, 8.927], [1.306, 7.568, 3.462], [3.582, 4.537, 7.857]], "O": [[8.701, 5.249, 9.758], [5.743, 8.0, 1.248], [3.283, 7.75, 1.246], [3.011, 9.818, 6.25], [9.259, 3.227, 7.988], [7.645, 0.136, 5.024], [5.991, 1.543, 7.056], [5.069, 6.688, 6.354], [0.964, 0.979, 3.787], [5.37, 2.958, 1.382], [4.303, 7.956, 4.089], [4.77, 9.685, 9.153], [0.809, 1.687, 6.366], [5.519, 9.377, 6.53], [0.245, 2.119, 1.165], [6.209, 4.39, 7.391], [9.236, 1.439, 9.717], [4.988, 4.462, 4.892], [2.767, 9.825, 3.655], [3.076, 10.268, 1.01], [2.963, 2.504, 1.898], [4.287, 2.096, 9.15], [5.659, 0.295, 1.146], [1.188, 2.759, 8.989], [9.565, 6.083, 4.463], [9.731, 2.73, 4.027], [0.43, 5.012, 0.585], [6.412, 6.745, 4.131], [3.046, 7.551, 8.673], [2.399, 0.062, 8.652], [10.405, 9.681, 1.965], [1.099, 4.832, 3.09], [8.47, 1.073, 2.252], [0.406, 10.016, 9.998], [8.356, 3.474, 1.254], [7.511, 10.083, 8.617], [9.017, 6.941, 1.418], [7.879, 4.304, 3.957], [6.624, 2.163, 3.502], [8.755, 5.675, 6.971], [9.525, 0.087, 7.253], [9.512, 7.589, 8.65], [5.721, 4.925, 9.863], [1.032, 5.458, 8.297], [2.624, 3.013, 4.302], [6.032, 9.713, 3.339], [6.798, 2.794, 9.46], [2.825, 6.105, 5.177], [0.004, 9.48, 4.828], [3.093, 5.469, 0.107], [0.613, 4.487, 5.829], [3.186, 2.068, 6.808], [8.097, 2.329, 5.977], [0.976, 7.433, 0.232], [4.663, 1.431, 4.653], [6.624, 5.338, 1.679], [8.428, 8.217, 3.577], [0.624, 7.311, 6.119], [8.31, 8.235, 6.201], [8.226, 9.553, 0.755]]}}, "structure_relaxed_by_dft": {"cubic_cell_side_angstrom": 10.412, "positions_angstrom": {"Al": [[9.028, 8.571, 1.953], [9.89, 6.472, 10.344], [9.614, 7.845, 4.968], [4.756, 4.945, 6.507], [6.431, 1.515, 5.25], [4.562, 6.159, 4.215], [8.625, 8.979, 7.775], [5.167, 3.575, 8.669], [6.817, 0.603, 2.526], [10.263, 6.448, 7.453], [8.245, 2.814, 2.916], [1.028, 5.826, 4.583], [2.653, 5.776, 8.864], [9.648, 0.53, 0.84], [1.015, 9.539, 3.291], [6.731, 3.826, 0.578]], "Hf": [[9.862, 3.465, 10.066], [4.42, 3.325, 3.277], [7.285, 5.708, 8.417], [6.599, 8.634, 4.958], [7.827, 1.724, 8.058], [4.239, 0.548, 7.578], [1.791, 3.534, 7.198], [4.287, 9.125, 2.362], [7.898, 6.069, 3.026], [6.492, 9.185, 10.191], [1.889, 6.151, 1.711], [0.569, 0.889, 8.44], [4.861, 7.97, 7.823], [2.66, 1.109, 5.029], [4.074, 1.542, 0.572], [2.482, 8.109, 5.101], [9.641, 0.89, 5.182], [4.86, 6.135, 0.955], [1.105, 2.831, 2.814], [9.017, 4.141, 5.648], [2.185, 8.971, 10.087]], "N": [[3.938, 5.389, 2.612], [6.448, 7.474, 8.952], [1.308, 7.559, 3.456], [3.584, 4.525, 7.837]], "O": [[8.69, 5.235, 9.705], [5.747, 7.985, 1.285], [3.294, 7.737, 1.218], [2.988, 9.806, 6.251], [9.271, 3.209, 7.917], [7.626, 0.118, 5.001], [5.978, 1.533, 7.036], [5.145, 6.66, 6.378], [0.941, 0.979, 3.763], [5.339, 2.96, 1.359], [4.301, 7.956, 4.119], [4.738, 9.649, 9.156], [0.812, 1.683, 6.335], [5.494, 9.361, 6.527], [0.258, 2.11, 1.146], [6.214, 4.326, 7.344], [9.225, 1.445, 9.675], [4.971, 4.459, 4.862], [2.756, 9.81, 3.673], [3.051, 10.245, 1.038], [2.95, 2.495, 1.911], [4.302, 2.079, 9.125], [5.634, 0.305, 1.16], [1.206, 2.745, 8.969], [9.537, 6.067, 4.454], [9.712, 2.746, 4.024], [0.437, 4.994, 0.583], [6.387, 6.723, 4.106], [3.013, 7.528, 8.634], [2.397, 0.066, 8.647], [10.387, 9.653, 1.951], [1.109, 4.834, 3.087], [8.483, 1.082, 2.272], [0.395, 9.992, 9.969], [8.349, 3.472, 1.25], [7.481, 10.061, 8.606], [8.983, 6.927, 1.397], [7.843, 4.295, 3.946], [6.604, 2.149, 3.481], [8.72, 5.667, 6.956], [9.487, 0.09, 7.224], [9.491, 7.583, 8.636], [5.717, 4.902, 9.815], [1.017, 5.429, 8.279], [2.604, 3.012, 4.294], [6.015, 9.687, 3.341], [6.812, 2.785, 9.434], [2.834, 6.108, 5.195], [0.018, 9.448, 4.825], [3.099, 5.451, 0.094], [0.612, 4.485, 5.81], [3.184, 2.067, 6.794], [8.067, 2.31, 5.938], [0.979, 7.41, 0.226], [4.644, 1.436, 4.643], [6.613, 5.314, 1.662], [8.407, 8.189, 3.569], [0.613, 7.286, 6.107], [8.275, 8.21, 6.197], [8.194, 9.559, 0.777]]}}, "run_times": ["melt and quench on the learned potential PET-MAD-S 1.6 (with VASP's single points, to correct its pressure), 6 runs (101 atoms): 5,407 to 6,316 s each on 4 vCPUs (Intel Xeon).", "r²SCAN+rVV10 relaxation in VASP, 6 runs (101 atoms): 312 to 595 s each on 16 vCPUs (AMD EPYC).", "r²SCAN response to a field in VASP, 4 runs (101 atoms): 890 to 1,664 s each on 16 vCPUs (AMD EPYC, Intel Xeon).", "r²SCAN+rVV10 force constants in VASP, 4 runs (101 atoms): 515 to 712 s each on 16 vCPUs (AMD EPYC, Intel Xeon).", "r²SCAN+rVV10 elastic constants in VASP, 6 runs (101 atoms): 848 to 1,304 s each on 16 vCPUs (AMD EPYC, Intel Xeon).", "HSE06 levels in VASP, 4 runs (101 atoms): 130 to 341 s each on 16 vCPUs (AMD EPYC, Intel Xeon).", "r²SCAN optical spectrum in VASP, 4 runs (101 atoms): 463 to 700 s each on 16 vCPUs (AMD EPYC)."]}